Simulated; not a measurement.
{"formula": "UCuPO", "space_group": "P4/nmm", "property": "lattice thermal conductivity", "of": {"temperature_K": 300}, "method": {"name": "harmonic phonons by finite displacements in r²SCAN", "program": "The DFT code for the forces and phonopy 4.13 for the interpolation, with our own scripts for the force constants and sums"}, "notes": ["The vibrations are calculated without spin–orbit coupling, which can shift them with such heavy atoms.", "The remaining notes are on the crystal's structure and ground state.", "A partly filled 5f shell has several states in r²SCAN, and a calculation can end in one that is up to 0.1 eV per atom above the lowest, with another gap and another ranking of the magnetic orders.", "The ground state's moments on uranium are the spins alone, without the orbital moments that spin–orbit coupling brings. The real moments on uranium, and their order, may be quite different, or they may vanish.", "r²SCAN puts the filled 5f levels of uranium too high and the empty ones too low, so the real gap may be much wider than r²SCAN's.", "With spin–orbit coupling a gap in r²SCAN is usually too narrow, so it needn't be nearer the real one than the gap without.", "r²SCAN can choose the wrong magnetic order, or give one to a crystal that really has none."], "caution": "Some of these results are doubtful; see the notes after them.", "values": {"conductivity_W_per_m_K": null}, "structure": {"origin_choice": 2, "cell": {"a": 3.787, "c": 8.282}, "sites": [["U", "2c", 0.25, 0.25, 0.3355], ["Cu", "2a", 0.75, 0.25, 0], ["P", "2c", 0.25, 0.25, 0.8282], ["O", "2b", 0.75, 0.25, 0.5]], "relaxed_in": "r²SCAN", "starting_structure": "a measured one from the Crystallography Open Database"}, "ground_state": {"method": "r²SCAN", "program": "dft", "energy_above_hull_meV_per_atom": 0, "magnetic_order": "antiferromagnetic"}, "notes_on_the_results": {"notes": ["No conductivity was calculated, since the Boltzmann equation needs every phonon to be real.", "Harmonic force constants are symmetric, but those from this crystal's frozen waves depart from that by up to 3.1 eV/Å², where under 0.01 is usual. So the waves' forces are unsound, perhaps because the electrons didn't keep one state as the atoms moved, and they don't show whether the crystal would distort. None of the spectrum's numbers counts as a value.", "With so small a gap the electrons are smeared by 0.15 eV, as a metal's are, which can put some of them across it.", "There are imaginary modes at 6 of the 6 wavevectors that were calculated. The lowest calculated mode is 680i cm⁻¹ at A. It has 99% of its kinetic energy on O, and moves the atoms mostly perpendicular to c. O moves furthest.", "In a magnet with a gap, an imaginary mode of over half the spectrum's highest frequency may mean that the electrons' calculated state is itself unstable, or nearly so, to another order of charges or orbitals. Its size may then be far off, and it needn't show that the real crystal distorts."], "on_the_method": {"known_error": "This calculation's forces are unsound, so the errors that the method had in our tests don't apply to it."}}, "run_times": {"this_property": ["r²SCAN single point (8 atoms, 800 k-points, spin-polarised): 2.2 min on 4 vCPUs (AMD EPYC).", "r²SCAN single point, 9 runs (spin-polarised): from 6.2 min to 14 min (both of those: 8 atoms, 800 k-points) on 16 vCPUs (AMD EPYC), summing to 1.7 h.", "r²SCAN single point, 14 runs (16 atoms, 400 k-points, spin-polarised): 14 to 42 min each on 32 vCPUs, summing to 5.9 h.", "r²SCAN single point, with its SCF unconverged, 25 runs (16 atoms, 400 k-points, spin-polarised): 13 to 46 min each on 16 vCPUs (AMD EPYC), summing to 9.1 h.", "phonopy, phonon spectrum and thermal properties from given force constants (8 atoms): 2 s on 4 vCPUs (AMD EPYC).", "phonopy, phonon density of states from given force constants (8 atoms): 2 s on 4 vCPUs (AMD EPYC).", "Together these used 361 vCPU-hours."]}}